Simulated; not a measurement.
{"formula": "NdGaO3", "space_group": "Pnma", "property": "relaxed structure and ground state", "method": {"name": "optB88-vdW", "program": "VASP 6.6.1", "in_general": "The crystal is relaxed with density functional theory in VASP, a plane-wave PAW code, using optB88-vdW, a nonlocal van der Waals functional, with spin. DFT starts from a learned potential's guess (PET-MAD or PET-OMat) where that lies near the starting structure, and from the starting structure too where the guess goes far. A few collinear magnetic orders are tried wherever a moment survives, and the relaxation keeps the starting symmetry unless such an order lowers it. All this is at 0 K, for perfectly ordered crystals, without zero-point energy, spin–orbit coupling or a Hubbard U. VASP gives the energies, forces and stresses, and our own optimiser moves the atoms and the cell, with the stress corrected for the finite cutoff.", "caveats": ["Holding 4f in the core can leave false steps in formation energy against La and Lu, which keep it in the valence. We haven't measured them in optB88-vdW. A frozen 4f shell overstates the lanthanides' contraction. In our r²SCAN tests against measured cells, insulators' volumes were typically 2% too large with Pr or Nd and 1 to 2% too small with Dy to Tm, against 0.5% too large with Y, La or Lu.", "Our PAW files hold the 4f electrons of Nd in the core, as those of a trivalent ion, so its 4f moments and levels are left out unless a method treats that shell by name."]}, "notes": ["Nd is calculated as trivalent, with its 4f electrons held in the core, so their moment and levels are left out.", "Holding 4f in the core can leave false steps in formation energy against La and Lu, which keep it in the valence. We haven't measured them in optB88-vdW. A frozen 4f shell overstates the lanthanides' contraction. In our r²SCAN tests against measured cells, insulators' volumes were typically 2% too large with Pr or Nd and 1 to 2% too small with Dy to Tm, against 0.5% too large with Y, La or Lu."], "values": {"volume_Å3_per_atom": 11.87, "density_g_per_cm3": 7.33, "formation_energy_eV_per_atom": -2.884, "band_gap_eV": 3.56, "least_direct_gap_eV": 3.67, "magnetic_order_without_4f_moments": "none"}, "structure": {"cell": {"a": 5.59, "b": 7.777, "c": 5.461}, "sites": [["Nd", "4c", 0.0503, 0.25, 0.4879], ["Ga", "4a", 0, 0, 0], ["O", "4c", 0.4791, 0.25, 0.5852], ["O", "8d", 0.2074, 0.5454, 0.708]], "relaxed_in": "optB88-vdW", "starting_structure": "a measured one from the Crystallography Open Database", "before_relaxation": {"space_group": "Pnma", "cell": {"a": 5.495, "b": 7.687, "c": 5.418}, "sites": [["Nd", "4c", 0.0427, 0.25, 0.4909], ["Ga", "4a", 0, 0, 0], ["O", "4c", 0.4819, 0.25, 0.5803], ["O", "8d", 0.2092, 0.5426, 0.7098]]}}, "measured": ["Measured at an unlisted temperature: a = 5.495 Å, b = 7.687 Å and c = 5.418 Å (Vasylechko et al., Journal of Alloys and Compounds 297, 46, 2000; COD 1522094). The relaxed volume is 3.7% larger. In the measured cell, the relaxed fractional coordinates put every atom within 0.05 Å of its measured place."], "notes_on_the_results": {"notes": ["Relaxed NdGaO₃: space group Pnma, 20 atoms in the primitive cell, 11.87 Å³ per atom, 7.33 g/cm³", "Neighbours: Nd has 8 O at 2.37 to 2.74 Å [2 more O at 3.15 to 3.24 Å]. Ga has 6 O (4 at 2.00 and 2 at 2.02 Å) [GaO₆ octahedron]. O1 has 2 Ga at 2.00 Å (152° apart) and 2 Nd at 2.37 and 2.46 Å. O2 has 2 Ga at 2.00 and 2.02 Å (152° apart) and 3 Nd (1 at 2.40, 1 at 2.59 and 1 at 2.74 Å). The shortest Nd–Ga distance is 3.18 Å, Nd–Nd 3.82 Å and Ga–Ga 3.89 Å.", "Formation energy: −2.884 eV per atom, from double hcp Nd (space group P6_3/mmc), α-Ga (space group Cmce) and O₂ molecules.", "Magnetism: no moments survive from a start with parallel spins. Nd's 4f moment is left out, since its 4f electrons are held in the core.", "Band gap (optB88-vdW): 3.56 eV, indirect, from the zone-boundary point k = (0.5, 0, 0.5) to Γ. The least direct gap is 3.67 eV, at Γ. Here k is in the reciprocal axes of the conventional cell."]}, "run_times": {"this_calculation": ["The learned potential PET-OMat, first guess at the structure, which DFT may not use (20 atoms): 8 s on 4 vCPUs (AMD EPYC).", "VASP, optB88-vdW single point, 2 runs (20 atoms): 68 s (24 k-points, spin-polarised, light settings) and 91 s (96 k-points) on 32 vCPUs.", "The learned potential PET-OMat, finite-difference Hessian to precondition DFT's relaxation (20 atoms): 9 s on 4 vCPUs (Intel Xeon).", "VASP, optB88-vdW relaxation (20 atoms, 24 k-points, 3 steps): 2.2 min on 32 vCPUs (AMD EPYC).", "VASP, optB88-vdW single point with band energies (20 atoms, 36 k-points, bands at 78 k-points): 2.8 min on 32 vCPUs (AMD EPYC).", "Together these used 4.1 vCPU-hours."]}}